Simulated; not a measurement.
{"fragment": "AlClF2", "formula": "AlClF2", "face": "NiAl(110)", "about": "Part of a network of reactions for the thermal atomic layer deposition of NiAl on itself. The slab was cut from the crystal at rev-vdW-DF2's lattice (a = 2.881 Å), and is 6.2 Å thick, with its lowest 50% of atoms held and Al and Ni outermost. In rev-vdW-DF2 it had the lowest surface energy of 8 endings of 5 low-index faces that aren't polar, each in its smallest cell, at chemical potentials midway between those of the film's equilibria with its two neighbouring solids. In rev-vdW-DF2's tests of this slab with Cl, CO and an adatom, a finer k-mesh than the energies' moved an energy of adsorption by up to 0.02 eV (1.2%), a wider cell (where the site was the same) by 0.01 eV (1.1%), and more held layers by 0.04 eV (2.9%), where the percentages are of those energies' mean size.", "method": "Plane-wave PAW DFT. rev-vdW-DF2 made the structures and vibrations, from starts that learned potentials proposed, and r²SCAN+rVV10, optB88-vdW and RPBE are single points on those structures. optB88-vdW is close kin to rev-vdW-DF2, so their agreement shows little, and RPBE has no dispersion, so it binds large fragments too weakly. A star marks what is adsorbed. Each fragment is alone in its cell on a clean face, where a film that grows is crowded and rough. Energies are electronic, with no zero-point energy unless they say so. The slab is Al32Ni32, with its lowest 32 atoms held, in a cell of 0.94 nm² by 22.5 Å, with a dipole correction. Its k-mesh is 2×2 shifted for structures and 3×3 for energies, which are extrapolated from a Gaussian smearing of 0.2 eV. Each energy had a search for lower electronic states. rev-vdW-DF2's also tested for a magnet, and the other methods have spin only where it found one. Free molecules and solids were relaxed in rev-vdW-DF2 too, in cells and meshes of their own, and each method has one cutoff for them and the slab. Atoms count as bonded within 1.22 times the sum of their covalent radii plus 0.1 Å, and hollows of different stacking aren't told apart. Wavenumbers are with the slab held still, so by the reduced mass the stretch of a bond to one of its atoms is too low, by up to about half where that atom is much the lighter.", "search": "The learned potential PET-MAD relaxed 112 starts, which were made by docking it at random sites. It then tried 64 changes to the lowest. Another learned potential relaxed 144 more starts. DFT relaxed 5 of the proposed structures.", "known_errors": ["Against 9 binding energies of H, O and small molecules on Ru, Rh and Ir, derived from measurements, the mean absolute error was 0.33 eV (29% of the mean size) in rev-vdW-DF2, 0.49 (43%) in r²SCAN+rVV10, 0.33 (29%) in optB88-vdW and 0.29 (25%) in RPBE. In rev-vdW-DF2, all of them were too strong. RPBE's error is mostly that of NH₃ and two alkanes, which it binds too weakly or not at all. In rev-vdW-DF2, 7 differences between them of over 0.2 eV (0.61 on average) were 25% off, and 100% had the right sign. So rev-vdW-DF2 missed our pass mark (0.2 eV and 25%, with differences under 50% off and 85% right in sign). Trends between faces are barely tested. No measured case had a halogen, a precursor or a large ligand, or was on Mo or a compound.", "In all 26 whole reactions that were checked against tabulated enthalpies (of metal halides, carbonyls and RuO₄), all four methods put the way from the gaseous precursor to the film too far uphill, by a mean 1.6 to 1.9 eV a molecule (47% to 57% of the mean size). Their spread doesn't show this error, and how it's shared among the steps is unknown.", "A random 75 early fragments were searched again, about three times as hard and from another seed. In rev-vdW-DF2 that found a state over 0.1 eV lower (3% of a mean formation energy) in 6 of them, by at most 0.8 eV. The larger ones among them had had about 50 to 65 starts on PET-MAD, where later ones have 112."], "first_starts_that_became_something_else_on_PET-MAD": {"AlF2* + Cl*": 10}, "adsorption_energy_eV": {"reaction": "AlClF2(g) → AlClF2*", "rev-vdW-DF2": -1.9, "r²SCAN+rVV10": -2.19, "optB88-vdW": -1.97, "RPBE": -1.16, "range": "1.03 eV, 57% of their mean size (0.29 eV without RPBE)", "signs": "agree"}, "formation_energy_eV": {"reaction": "Al(solid) + HCl(g) + 2 HF(g) → AlClF2* + 1.5 H2(g)", "rev-vdW-DF2": -5.39, "r²SCAN+rVV10": -5.77, "optB88-vdW": -5.78, "RPBE": -4.47, "range": "1.31 eV, 24% of their mean size (0.39 eV without RPBE)", "signs": "agree"}, "desorption": {"about": "Whole, by detailed balance with an ideal gas, assuming that every collision sticks with no barrier, on 15 sites a nm². It may react sooner. The adsorbate's atoms vibrate harmonically on a rigid slab, with imaginary modes and those under 50 cm⁻¹ raised to that, which understates the entropy of what is loosely bound.", "°C": [200, 300, 400], "rev-vdW-DF2_zero_point_change_on_adsorbing_eV": 0.02, "free_energy_of_adsorption_at_10_Pa_eV": {"rev-vdW-DF2": [-0.58, -0.31, -0.05], "r²SCAN+rVV10": [-0.87, -0.6, -0.34], "optB88-vdW": [-0.64, -0.38, -0.12], "RPBE": [0.17, 0.43, 0.69]}, "log10_rate_constant_per_s": {"rev-vdW-DF2": [-2.2, 1.1, 3.4], "r²SCAN+rVV10": [-5.3, -1.4, 1.3], "optB88-vdW": [-3.0, 0.5, 2.9], "RPBE": [5.7, 7.6, 9.0], "range": [11.0, 9.0, 7.7], "range_without_RPBE": [3.1, 2.5, 2.1]}}, "in_rev-vdW-DF2": {"bonded": "Al to 2 Al and 1 Ni; F to 1 Al (×2)", "bonds_to_the_slab_Å": {"Al1–Ni(s)": [2.33], "Al1–Al(s)": [2.87, 2.87], "F3–Al(s)": [1.92], "F4–Al(s)": [1.92]}, "own_bonds_Å": {"Al1–Cl2": 2.1, "Al1–F3": 1.81, "Al1–F4": 1.81}, "bader_charge_e": -0.41, "bader_charges_e": {"Al1": 2.28, "Cl2": -0.81, "F3": -0.94, "F4": -0.94}, "work_function_eV": {"clean": 4.89, "with_it": 5.45}, "d_band_centre_of_the_bonded_atoms_when_clean_eV": -1.53, "largest_move_of_a_slab_atom_Å": 0.15, "wavenumbers_cm-1": "49 58 114 122 167 204 229 287 352 472 510 581", "poses_and_their_eV_above_it_on_the_structures_mesh": [["Al to 2 Al and 1 Ni; F to 1 Al (×2)", 0.0], ["Al to 2 Al and 1 Ni; F to 1 Al (×2)", 0.09], ["Al to 2 Al and 1 Ni; Cl to 1 Al; F to 1 Al", 0.14]], "structure_Å": "Al1 0.00 0.00 2.04; Cl2 -0.93 0.66 3.81; F3 0.26 -1.79 2.03; F4 1.77 0.36 2.03; Al(s) 0.40 -2.11 0.14; Al(s) 2.12 0.32 0.14; Ni(s) -0.46 0.33 -0.22"}, "run_times": ["a search for a fragment's poses with the learned potential PET-MAD (68 atoms): 382 s on 16 vCPUs (AMD EPYC).", "relaxations with a learned potential, and not DFT (68 atoms): 9 s on one shared H100.", "rev-vdW-DF2 relaxation of a slab, 6 runs (64 to 68 atoms): 23 to 127 s each on 16 vCPUs (AMD EPYC).", "rev-vdW-DF2 single point on a slab, with a search for lower electronic states, 3 runs (64 to 68 atoms): 11 to 228 s each on 16 vCPUs (AMD EPYC).", "r²SCAN+rVV10 single point on a slab, with a search for lower electronic states, 2 runs (64 to 68 atoms): 71 to 112 s each on 16 vCPUs (AMD EPYC).", "optB88-vdW single point on a slab, with a search for lower electronic states, 2 runs (64 to 68 atoms): 18 to 41 s each on 16 vCPUs (AMD EPYC).", "RPBE single point on a slab, with a search for lower electronic states, 2 runs (64 to 68 atoms): 17 to 33 s each on 16 vCPUs (AMD EPYC).", "rev-vdW-DF2 force constants of an adsorbate by finite differences in the DFT code (68 atoms): 254 s on 16 vCPUs (AMD EPYC)."]}